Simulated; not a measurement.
{"formula": "K3ScSb2O6", "space_group": "P-3m1", "property": "lattice thermal conductivity", "of": {"temperature_K": 600}, "method": {"name": "the phonons' Boltzmann equation with three-phonon, four-phonon and isotope scattering, and wave-like tunnelling between branches, on forces from r²SCAN", "program": "The DFT code, phono3py 4.13 and FourPhonon 1.3, with our own scripts for the force constants", "known_error": "In our tests near 300 K, some in PBEsol, crystals that were too anharmonic for this method or had imaginary modes came out at 0.3 to 4 times the measured value."}, "notes": ["The crystal is taken as perfectly ordered, and any mixing of its elements on one kind of site, as in a solid solution, would usually lower the conductivity, and greatly if their masses differ widely.", "An element's sites are numbered in the order in which the structure lists them.", "Wavevectors q are in the reciprocal axes of the conventional cell.", "The values leave out spin–orbit coupling.", "The remaining notes are on the crystal's structure and ground state.", "The gap in r²SCAN is typically 20 to 30% too narrow, by our tests."], "caution": "Some of these results are doubtful; see the notes after them.", "structure": {"cell": {"a": 5.884, "c": 7.002}, "sites": [["K", "1a", 0, 0, 0], ["K", "2d", "1/3", "2/3", 0.3512], ["Sc", "1b", 0, 0, 0.5], ["Sb", "2d", "1/3", "2/3", 0.8139], ["O", "6i", 0.1675, 0.8325, 0.6805]], "relaxed_in": "r²SCAN", "starting_structure": "a calculated one from the Alexandria database"}, "values": {"conductivity_W_per_m_K": null}, "ground_state": {"method": "r²SCAN", "program": "dft", "energy_above_hull_meV_per_atom": 0, "magnetic_order": "none"}, "notes_on_the_results": {"notes": ["The conductivity isn't settled, since at 600 K the calculated widths of its phonons are on average 8.4% of their frequencies, and we trust this perturbation theory only up to 8%. Without four-phonon scattering, whose calculated rates are unsure once they are so high, the mean width would be 5.0%. The fitted force constants give no imaginary phonon.", "The solution itself came to 1.64 W/(m K), as a mean over directions. That and the figures below may be far off, and count as no values. In our tests, crystals that were too anharmonic mostly came out at 0.4 to 0.9 times their measured conductivities, but CuI at 4 times. The force constants were fitted to the forces in 90 randomly displaced supercells, with Born charges found by perturbation theory with r²SCAN.", "By direction, the solution came to 2.03 W/(m K) in the plane of a and b, and 0.87 along c.", "The heat capacity is 2.25 MJ/(m³ K). In displacements as large as classical thermal motion's, the cubic forces are 28% of the harmonic ones. The strongest bonds set that figure, which says little of a loosely held atom. Over all the modes, most of which carry little heat, the phonons' widths are on average 8.4% of their frequencies, and would be 5.0% without four-phonon scattering. Four-phonon collisions make 23% of the scattering of those that carry the heat.", "Half of the heat is carried by phonons below 62 cm⁻¹, and nine tenths below 218, in a spectrum that reaches 802 and whose widest gap runs from 407 to 619. Half is carried by free paths of over 8.6 nm, in modes that hold 1.1% of the heat capacity. Half is carried by phonons that are faster than 2.8 km/s, and half by those that live longer than 2.9 ps. These medians follow whichever modes still carry the heat, so more scattering can raise them. Those figures are of the mean over directions. In the worst one, half of the heat is carried by modes that hold 0.40% of the heat capacity, and the carriers' velocities have a median component that way of 1.9 km/s, and their lifetimes a median of 3.6 ps. In the best, those are 0.70%, 2.3 km/s and 2.8 ps.", "By frequency, in steps of 50 cm⁻¹ from zero, the shares of the heat are 42, 38, 5, 4, 3, 2 and 2%, with 5% above 350. By branch, counted from the lowest at each wavevector, the first 6 carry 19, 26, 32, 4, 1 and 1%, and the other 30 together 17%.", "These are the 8 modes with the largest shares of the heat on this mesh of 729 wavevectors, each with its number of equivalent wavevectors, its frequency, speed and lifetime, and their joint share: branch 3 at q = (1/9, 0, 0), ×6, 42 cm⁻¹, 5.6 km/s, 8.3 ps, 6.8%; branch 3 at q = (0, 1/9, 1/9), ×6, 44 cm⁻¹, 5.2 km/s, 6.7 ps, 3.9%; branch 3 at q = (1/9, 0, 1/9), ×6, 45 cm⁻¹, 5.2 km/s, 6.5 ps, 3.7%; branch 2 at q = (1/9, 0, 0), ×6, 25 cm⁻¹, 3.2 km/s, 8.7 ps, 2.4%; branch 3 at q = (1/9, 1/9, 1/9), ×12, 70 cm⁻¹, 4.5 km/s, 3.4 ps, 2.4%; branch 1 at q = (1/9, 0, 0), ×6, 17 cm⁻¹, 2.4 km/s, 12 ps, 1.8%; branch 2 at q = (1/9, 1/9, 1/9), ×12, 45 cm⁻¹, 3.2 km/s, 4.7 ps, 1.6%; branch 3 at q = (1/9, 1/9, 2/9), ×12, 74 cm⁻¹, 4.1 km/s, 3.1 ps, 1.6%. The modes nearest Γ also stand for the longer waves that the mesh misses, so their shares, and those of the lowest frequencies, depend on the mesh. The four-phonon rates are sampled at random, so the lifetime and share of a mode that is scattered mostly that way can be far off.", "It would be 28% higher without four-phonon scattering, the same with one isotope of each element, and the same by relaxation times, which treat every collision as resisting the flow. Tunnelling between modes gives 26% of it, or 0.42 W/(m K), which is left out of the shares of the heat above. Our own correction for the longest sound waves, which phono3py's mesh samples poorly, gives 9% of the conductivity. In grains of 100 nm, whose walls scatter every phonon, it is 1.48 W/(m K), or 90% as much. That includes 0.42 W/(m K) of tunnelling, which was calculated again with the walls' scattering added to the modes' widths. Of the heat in those grains, tunnelling aside, half is carried below 68 cm⁻¹ and nine tenths below 247, and the lowest three branches carry 73%. With tunnelling, the conductivity within such a grain is 1.83 W/(m K) along a, 1.83 along b and 0.78 along c. Tunnelling isn't calculated again for the mean values without four-phonon scattering and with one isotope of each element, but is held at 0.42 W/(m K).", "By the fitted force constants, the lowest optical mode at Γ is 79 cm⁻¹, moving the atoms mostly perpendicular to c, with 100% of its kinetic energy on O; and the lowest mode of the waves that double the cell, at A, is 42 cm⁻¹, moving the atoms mostly perpendicular to c, with 51% of its kinetic energy on Sb, 19% on K (19% on K2), 19% on O and 11% on Sc. A mode can be low because its atoms are heavy, so these shares needn't show which atom is held most loosely.", "At 600 K its phonons are strongly damped. Heat then also shifts their frequencies, which is left out, and can change the value by a third or more.", "A separate calculation of its harmonic spectrum, by frozen waves, found no imaginary mode at its own wavevectors."]}, "run_times": {"this_property": ["Drawing of randomly displaced supercells: 2 s on 4 vCPUs (AMD EPYC).", "r²SCAN single point, 64 runs: from 15 s (48 atoms, 4 k-points) to 57 s (60 atoms, 4 k-points) on 4 vCPUs (Intel Xeon), summing to 28 min.", "r²SCAN single point, 30 runs: from 4 s (48 atoms, 2×2×2 k-mesh) to 39 s (60 atoms, 6 k-points) on 16 vCPUs, summing to 6.5 min.", "r²SCAN DFPT permittivity and Born charges with their ground state (12 atoms, 4×4×4 k-mesh, further k-points of its own for the field's response): 11 s on 16 vCPUs (Intel Xeon).", "phono3py and FourPhonon, phonon Boltzmann transport with three-phonon scattering and randomly sampled four-phonon processes, after a fit of force constants to given forces (12 atoms, 729 three-phonon q-points): 4.2 min on 16 vCPUs (AMD EPYC).", "Together these used 4.8 vCPU-hours."]}}